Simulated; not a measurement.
{"formula": "MnF2", "space_group": "P4_2/mnm", "property": "relaxed structure and ground state", "method": {"name": "MS2", "program": "VASP 6.6.1", "in_general": "The crystal is relaxed with density functional theory in VASP, a plane-wave PAW code, using MS2, a meta-GGA functional, with spin. DFT starts from a learned potential's guess (PET-MAD or PET-OMat) where that lies near the starting structure, and from the starting structure too where the guess goes far. A few collinear magnetic orders are tried wherever a moment survives, and the relaxation keeps the starting symmetry unless such an order lowers it. All this is at 0 K, for perfectly ordered crystals, without zero-point energy, spin–orbit coupling, a Hubbard U or long-range dispersion forces. VASP gives the energies, forces and stresses, and our own optimiser moves the atoms and the cell, with the stress corrected for the finite cutoff. In our tests, runs on one structure settled in states up to 0.17 eV per atom apart, and volumes were up to 8% too small.", "as_run": ["These runs have the setting PREC = Accurate, and the elements' have PREC = Normal."]}, "values": {"volume_Å3_per_atom": 13.15, "density_g_per_cm3": 3.91, "formation_energy_eV_per_atom": -2.446, "band_gap_eV": 2.41, "least_direct_gap_eV": 2.46, "magnetic_order": "antiferromagnetic", "net_spin_moment_μB_per_formula_unit": 0.0, "largest_atomic_spin_moment_μB": 4.2}, "structure": {"cell": {"a": 4.881, "c": 3.311}, "sites": [["Mn", "2a", 0, 0, 0], ["F", "4f", 0.3053, 0.3053, 0]], "relaxed_in": "MS2", "starting_structure": "a measured one from the Crystallography Open Database", "before_relaxation": {"space_group": "P4_2/mnm", "cell": {"a": 4.874, "c": 3.311}, "sites": [["Mn", "2a", 0, 0, 0], ["F", "4f", 0.3053, 0.3053, 0]]}}, "measured": ["Measured at an unlisted temperature: a = 4.874 Å and c = 3.311 Å (Baur and Khan, Acta Crystallographica B, 1971; COD 9007535). The relaxed volume is 0.3% larger. In the measured cell, the relaxed fractional coordinates put every atom within 0.01 Å of its measured place."], "notes_on_the_results": {"notes": ["Relaxed MnF₂: space group P4_2/mnm, 6 atoms in the primitive cell, 13.15 Å³ per atom, 3.91 g/cm³", "Neighbours: Mn has 6 F (2 at 2.11 and 4 at 2.13 Å) [MnF₆ octahedron, angles 78 to 102°]. F has 3 Mn (1 at 2.11 and 2 at 2.13 Å). The shortest Mn–Mn distance is 3.31 Å.", "Formation energy: −2.446 eV per atom, from antiferromagnetic distorted δ-Mn (space group I4/mmm, not its usual form) and F₂ molecules.", "Magnetism: antiferromagnetic, with no net moment. Spins are parallel out to 3.31 Å, and opposed in all of the Mn–Mn pairs at 3.83 Å and in none at 4.88 Å. The spins form alternating (100) layers, 2.4 Å apart. The moments within atomic spheres, whose radii are about 0.4 of each atom's shortest bond and so grow with it, are Mn ±4.20 μB.", "This is the lowest state found from nine collinear starts. On the structure relaxed from parallel spins, rougher runs with fewer k-points give the states these energies in meV per Mn, by the share of Mn–Mn pairs that are opposed: this order (none at 3.31 Å, all at 3.83 Å and none at 4.88 Å), −34; half at 3.31 Å, 3/4 at 3.83 Å and none at 4.88 Å, −27; all at 3.31 Å, half at 3.83 Å and none at 4.88 Å, −19.0; all at 3.31 Å, half at 3.83 Å and half at 4.88 Å, −18.8; parallel, 0. With the full k-points, and relaxed only where that promised a gain, this state lies 34 meV per Mn below parallel spins. This order promised next to none, so its structure is the one to which the parallel start relaxed. The list leaves out further states, from −18.5 up.", "Band gap (MS2): 2.41 eV, indirect, from X to Γ. The least direct gap is 2.46 eV, at Γ.", "These runs have the setting PREC = Accurate, and the elements' have PREC = Normal."]}, "run_times": {"this_calculation": ["VASP, MS2 single point, 14 runs (spin-polarised): from 1.8 min (6 atoms, 54 k-points, light settings) to 21 min (24 atoms, 18 k-points, light settings) on 4 vCPUs, summing to 96 min.", "The learned potential PET-OMat, finite-difference Hessian to precondition DFT's relaxation (6 atoms): 8 s on 4 vCPUs (AMD EPYC).", "VASP, MS2 relaxation (6 atoms, 54 k-points, spin-polarised, 3 steps): 3.5 min on 16 vCPUs (AMD EPYC).", "VASP, MS2 single point with band energies (6 atoms, 250 k-points, bands at 171 k-points, spin-polarised): 8.7 min on 16 vCPUs (AMD EPYC).", "Together these used 9.6 vCPU-hours."]}}